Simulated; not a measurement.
{"formula": "SrGaSbO", "space_group": "P6_3mc", "property": "Seebeck coefficient against doping and temperature", "of": {"carriers": "holes"}, "method": {"name": "Boltzmann equation at a constant relaxation time, on r²SCAN's bands with spin–orbit coupling", "program": "The DFT code and BoltzTraP2 26.3.1", "known_error": "In our only tests with gaps over 1 eV in r²SCAN, on three oxides and TiCoSb, whose gaps reach 2.2 eV, it fell short of all 14 measured coefficients, typically by a third. Our checks add no k-points between the lines that a note describes, so a value can occasionally be off by several times what they show, above all where many bands cross near an edge, as in a supercell."}, "notes": ["Each mass is that of one parabolic band with as many holes and the same conductivity or Seebeck coefficient.", "While one sign of carrier conducts, the coefficient depends on how the relaxation time changes with energy, and not on its length. The second set of values has scattering in proportion to the density of states, which in doped crystals missed measurements by more, nearly always falling short, and sometimes had the wrong sign.", "Doping only moves the Fermi level in the static crystal's bands, which is crude at 10²¹ per cm³. Phonon drag and polarons are left out, and whether the crystal can be so doped or so heated isn't calculated.", "The remaining notes are on the crystal's structure and ground state.", "The gap in r²SCAN is typically 20 to 30% too narrow, by our tests.", "With spin–orbit coupling a gap in r²SCAN is usually too narrow, so it needn't be nearer the real one than the gap without."], "caution": "Some of these results are doubtful; see the notes after them.", "values": {"net_doping_per_cm3": [1e+18, 1e+19, 1e+20, 1e+21], "seebeck_coefficient_microvolt_per_K": {"300 K": [370, 187, 61, null], "600 K": [472, 279, 113, null], "900 K": [530, 338, 161, 79]}, "seebeck_coefficient_with_scattering_by_density_of_states_microvolt_per_K": {"300 K": [308, 125, 23, null], "600 K": [402, 209, 55, null], "900 K": [460, 265, 92, 37]}, "seebeck_coefficient_by_axis_microvolt_per_K": {"a": {"300 K": [371, 187, 61, null], "600 K": [473, 279, 113, null], "900 K": [530, 338, 161, 79]}, "c": {"300 K": [359, 172, null, null], "600 K": [451, 257, null, null], "900 K": [512, 322, null, null]}}, "conductivity_over_relaxation_time_1e18_per_ohm_m_s": {"300 K": [0.13, 1.3, 9.1, null], "600 K": [0.1, 1.0, 8.0, null], "900 K": [0.084, 0.82, 7.0, 42]}, "conductivity_over_relaxation_time_by_axis_1e18_per_ohm_m_s": {"a": {"300 K": [0.2, 1.9, 13, null], "600 K": [0.15, 1.5, 12, null], "900 K": [0.12, 1.2, 10, 63]}, "c": {"300 K": [0.0067, 0.062, 0.32, null], "600 K": [0.0046, 0.043, null, null], "900 K": [0.0034, 0.033, null, null]}}, "undoped_seebeck_coefficient_microvolt_per_K": {"600 K": 28, "900 K": -55}, "undoped_seebeck_coefficient_with_scattering_by_density_of_states_microvolt_per_K": {"600 K": 775, "900 K": 487}, "undoped_seebeck_coefficient_by_axis_microvolt_per_K": {"a": {"600 K": 36, "900 K": -53}, "c": {"600 K": -329, "900 K": null}}, "undoped_conductivity_over_relaxation_time_1e18_per_ohm_m_s": {"600 K": 9.6e-05, "900 K": 0.008}, "undoped_conductivity_over_relaxation_time_by_axis_1e18_per_ohm_m_s": {"a": {"600 K": 0.00014, "900 K": 0.012}, "c": {"600 K": 6e-06, "900 K": 0.00041}}, "undoped_carriers_of_each_sign_per_cm3": {"600 K": 500000000000000.0, "900 K": 4.9e+16}, "fermi_level_below_the_valence_band_top_eV": {"300 K": [-0.05, 0.03, 0.15, null], "600 K": [-0.16, -0.03, 0.13, null], "900 K": [-0.3, -0.11, 0.1, 0.49]}, "conductivity_mass_in_electron_masses": {"300 K": [0.21, 0.22, 0.31, null], "600 K": [0.27, 0.28, 0.35, null], "900 K": [0.34, 0.34, 0.4, 0.67]}, "seebeck_mass_in_electron_masses": {"300 K": [0.38, 0.4, 0.45, null], "600 K": [0.42, 0.43, 0.45, null], "900 K": [0.46, 0.46, 0.49, 0.92]}, "highest_power_factor_over_relaxation_time_1e10_W_per_m_K2_s": {"300 K": 4.7, "600 K": 13, "900 K": 26}, "doping_at_that_power_factor_per_cm3": {"300 K": 2e+19, "600 K": 1e+21, "900 K": 1e+21}, "seebeck_coefficient_at_that_power_factor_microvolt_per_K": {"300 K": 130, "600 K": 58, "900 K": 79}, "with_a_coefficient_of_at_least_100_microvolt_per_K": {"highest_power_factor_over_relaxation_time_1e10_W_per_m_K2_s": {"600 K": 11, "900 K": 18}, "doping_at_that_power_factor_per_cm3": {"600 K": 5e+19, "900 K": 1e+20}, "seebeck_coefficient_at_that_power_factor_microvolt_per_K": {"600 K": 157, "900 K": 156}}, "gap_of_these_bands_eV": 1.19}, "structure": {"cell": {"a": 4.216, "c": 12.336}, "sites": [["Sr", "2b", "1/3", "2/3", 0], ["Ga", "2a", 0, 0, 0.2012], ["Sb", "2b", "1/3", "2/3", 0.2857], ["O", "2a", 0, 0, 0.0501]], "relaxed_in": "r²SCAN", "starting_structure": "a guess, made by putting other elements into another crystal's structure, and relaxing or resizing it with learned potentials"}, "ground_state": {"method": "r²SCAN", "program": "dft", "energy_above_hull_meV_per_atom": 7, "magnetic_order": "none"}, "notes_on_the_results": {"notes": ["The bands have a gap of 1.19 eV, against a gap of 1.40 eV without spin–orbit coupling.", "The sums count the calculated bands' states within 1.2 eV of the band edges, with BoltzTraP2's limit on the Fermi function's argument (fd._FD_XMAX) set to 60. For the second set, our script finds the mean squared velocity at each energy in bins of 0.005 meV, on up to eight randomly shifted k-meshes.", "BoltzTraP2 interpolated the bands from 305 k-points that symmetry leaves distinct, and misses further points near the edges by about 1 meV. The crystal's lattice planes lie up to 12.3 Å apart, so each k-point near a band edge was put on a line of 12 across the zone, at right angles to those planes. As a check, the sums were repeated with lines of half as many, and with a Fourier series that is smoother from one line to the next, each time with other random shifts. That changes the given tables of Seebeck coefficients and conductivities by 5% or less, with a coefficient's size taken as at least 86 μV/K and at most 500. Any that it changes by over 5%, or doesn't give, is null, as is an axis's coefficient wherever its conductivity is. So is any mass or power factor that rests on one, or itself changes by over 10%, or whose best doping isn't settled.", "The undoped values hang on the gap, and the coefficient above all on the assumption that electrons and holes have the same relaxation time. At 900 K the two sets disagree even in its sign, so the bands alone don't settle it. At 600 and 900 K they hold only for a perfect crystal, since a real one's defects can outnumber so few carriers. At 300 K so few carriers cross the gap that they aren't given.", "A Seebeck coefficient is also null where the Fermi level would lie over 0.5 eV beyond the gap, which wasn't calculated.", "The values without an axis are for grains of all orientations side by side. It can conduct under 5% as well along c as it does at best, so the coefficient there is of little use, and a few carriers of the other sign can set it.", "The highest power factor is sought among the dopings of 10¹⁷ to 10²¹ per cm³ that give the coefficient the carriers' own sign, and leave the Fermi level within 0.5 eV of the gap. At 600 and 900 K it is still rising at one of those limits. At 600 and 900 K its coefficient is under 100 μV/K in size, so the carriers' own conduction of heat would leave a poor thermoelectric.", "The remaining notes are on the crystal's structure and ground state.", "The crystal lies 7 meV per atom above another structure of this formula, one from our own calculations in space group R3m."]}, "run_times": {"this_property": ["r²SCAN+SOC single point with band energies, 4 runs (8 atoms, 72 k-points): from 14 s (bands at 24 k-points) to 27 s (bands at 96 k-points) on 16 vCPUs (AMD EPYC), summing to 78 s.", "r²SCAN+SOC single point with band energies (8 atoms, 72 k-points, bands at 109 k-points): 6.8 min on 4 vCPUs (Intel Xeon).", "BoltzTraP2, band interpolation and Boltzmann transport, 3 runs (8 atoms, 16 bands): from 18 s (305 irreducible k-points) to 28 s (269 irreducible k-points) on 4 vCPUs (AMD EPYC), summing to 70 s.", "Together these used 53 vCPU-minutes."]}}